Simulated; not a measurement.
{"formula": "AgCuAl2S4", "space_group": "I-42m", "property": "point defect", "of": {"defect": "S vacancy"}, "method": {"name": "HSE06 supercell at one k-point, with the atoms held where r²SCAN left them after a search in PBEsol, and corrected for its size", "program": "VASP 6.6.1, with our DFT code for the band gap and the permittivities, and pydefect 0.10.1 for the correction", "known_error": "Seven anion vacancies' levels were 0.5 eV from measured ones on average."}, "notes": ["Charges from +2 to −2 were calculated, in a supercell of 48 atoms whose images lie 10.1 Å apart. There, at one mean-value k-point, away from Γ, VASP relaxed 13 defect structures with PBEsol, and then, with r²SCAN, the best at each charge that the defect held. A relaxation stops, often at its first step in the second functional, once it is predicted to gain under 4 meV more in the first or 8 meV in the second, and that gain is counted. One that runs out of steps may have up to 50 meV left. The size correction (after Kumagai and Oba) uses a static permittivity of 7.4 to 7.9 by axis.", "Only the nearest neighbours are listed, so longer bonds may be left out.", "The remaining notes are on the crystal's structure and ground state.", "r²SCAN puts Cu's and Ag's filled d levels too high, so such a compound's gap is typically 0.6 to 1.1 eV too narrow, and can close."], "caution": "Some of these results are doubtful; see the notes after them.", "structure": {"cell": {"a": 5.307, "c": 11.192}, "sites": [["Ag", "2a", 0, 0, 0], ["Cu", "2b", 0, 0, 0.5], ["Al", "4d", 0, 0.5, 0.25], ["S", "8i", 0.2329, 0.2329, 0.3651]], "relaxed_in": "r²SCAN", "starting_structure": "a calculated one from the Alexandria database"}, "values": {"host_band_gap_eV": 2.58, "stable_charges": [2, 0, -1, -2], "transition_levels": [{"charges": "+2/0", "above_valence_band_eV": 0.38, "below_conduction_band_eV": 2.2}, {"charges": "0/-1", "above_valence_band_eV": 1.73, "below_conduction_band_eV": 0.85}, {"charges": "-1/-2", "above_valence_band_eV": 2.42, "below_conduction_band_eV": 0.16}]}, "ground_state": {"method": "r²SCAN", "program": "our DFT code", "energy_above_hull_meV_per_atom": 39, "magnetic_order": "none"}, "notes_on_the_results": {"notes": ["VASP then ran HSE06 on five of the defect's structures and on the perfect cell, with the atoms held. Those are the states that were stable in r²SCAN or might become so, and the hybrid hasn't tested any other charge. The valence-band top is the perfect cell's highest level, moved by r²SCAN's step from its k-point to the true top, and the gap of 2.6 eV is HSE06's by our DFT code.", "As the Fermi level rises through the gap, the defect's charge goes from +2 to 0, then −1, then −2. (+2/0) lies 0.38 eV above the valence-band top and 2.20 eV below the conduction-band bottom. It takes more than one electron at once (negative U), and there the charge +1 lies 1.13 eV higher. (0/−1) lies 1.73 eV above the valence-band top and 0.85 eV below the conduction-band bottom. (−1/−2) lies 2.42 eV above the valence-band top and 0.16 eV below the conduction-band bottom.", "Counting from the valence-band top, the study from r²SCAN's energies, in the same gap, has (+2/0) at 0.35 eV; (0/−1) at 1.74 eV; (−1/−2) at 2.51 eV.", "At a charge of +2, its 2 nearest Al (at first 2.28 Å away) move about 0.9 Å outwards, its nearest Cu (at first 2.31 Å away) moves about 0.65 Å outwards, and its nearest Ag (at first 2.51 Å away) moves about 0.55 Å outwards. At a charge of 0, one Ag atom nearby moves 1.2 Å towards the site, and then has 1 Cu at 2.62 Å, 2 Al at 2.71 Å and 3 S at 2.77 to 3.01 Å. At a charge of −1, with one unpaired electron and 62% of the atoms' spin on two Al, one Cu and one Ag, one Cu atom nearby moves 1.5 Å towards the site, and then has 1 S at 2.25 Å, 1 Ag at 2.44 Å and 2 Al at 2.53 Å. At a charge of −2, one Cu atom nearby moves 1.5 Å towards the site, and then has 1 S at 2.24 Å, 1 Ag at 2.41 Å and 2 Al at 2.47 Å.", "That near the conduction-band bottom, and at so high a charge, (−1/−2) may not lie in the gap at all, given the error of the correction for the cell's size.", "HSE06 often makes so wide a gap too narrow, by a few tenths of an eV or, in the widest, by over 2 eV, so levels may lie further from one edge or both than is given, and one just inside the true gap may be missed."]}, "run_times": {"this_property": ["Our DFT code, r²SCAN single point (8 atoms, 75 k-points): 5 s on 4 vCPUs (Intel Xeon 6975P-C).", "Our DFT code, HSE06 single point with band energies (8 atoms, 75 k-points, bands at 2 k-points): 33 s on 16 vCPUs (AMD EPYC).", "Our DFT code, r²SCAN single point with band energies (8 atoms, 147 k-points, bands at 4 k-points): 4 s on 4 vCPUs (Intel Xeon 6975P-C).", "Our DFT code, r²SCAN DFPT Γ-point phonons, permittivity and Born charges with their ground state (8 atoms, 5×5×5 k-mesh, further k-points of its own for the field's response): 32 s on 16 vCPUs (AMD EPYC).", "pydefect, finite-size charge corrections, 18 runs: 2 to 4 s each on 4 vCPUs, summing to 44 s.", "Its runs, timed or not, include those on the perfect crystal, and the semilocal search for the defect's structures."]}}